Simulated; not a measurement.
{"formula": "FeCoAlSi", "space_group": "F-43m", "property": "optical response and colour of a metal", "method": {"name": "r²SCAN", "program": "dft", "known_error": "In our tests on 21 metals, its reflectance near 633 nm missed the measured one by 4 percentage points in the median, but by 19 to 28 in copper, TiN and AuAl₂, and in an earlier test by 38 in VN."}, "notes": ["The spectrum is that of independent particles, without local fields or spin–orbit coupling. The free electrons' damping isn't calculated, but taken as 0.1 eV. The transitions between bands are smeared by 0.1 eV, and their lifetimes, which would smooth peaks and dips, are left out.", "A reflectance is a flat surface's at normal incidence, and the colour is that of its mirror reflection in daylight. They and ε are means over polarisations. The film is free-standing and has that mean ε, and the sunlight is AM1.5G. The sphere is far smaller than the wavelength, and a value for a range is a mean over photon energy.", "These are the figures of the magnetic order that is given, and can change much with that order. The plasma energy and colour can be far off if the moments are false. Its magnetic order, with its orbitals, has less symmetry than the structure, and so adds to any difference between polarisations. Domains, or warmth, would average that part out.", "The lowest plasmon is taken as the first energy at which ε₁ rises through zero with an ε₂ under 2, or under 5 if that zero is sharp. The strongest peak of energy loss can lie far higher. Over 8 eV ε₁ often grazes zero, so the plasmon can be many eV wide, and another zero could have counted. Its energy hasn't been tested against measurement.", "The remaining notes are on the crystal's structure and ground state.", "r²SCAN puts the magnetic metals Cr, Fe and Co too low in energy beside many of their compounds, so one that has been made can seem unstable, most of all where that element is among its competing phases.", "r²SCAN can give a metal moments that are too large, or that the real one lacks, and can choose the wrong order."], "caution": "The crystal's structure or ground state is in some doubt; see the notes after the results.", "values": {"unscreened_plasma_energy_of_free_electrons_eV": 3.35, "polarisation_of_plasmon_and_onset": "in the direction in which the crystal conducts best", "lowest_plasmon_eV": 23.13, "interband_onset_eV": null, "reflectance_percent": {"450 nm": 42, "550 nm": 48, "633 nm": 49, "650 nm": 48}, "permittivity_at_633_nm": {"ε1": 5.9, "ε2": 19}, "interband_ε2": {"0.5 eV": 31, "0.75 eV": 30, "1 eV": 22, "1.25 eV": 18, "1.5 eV": 17, "2 eV": 18, "3 eV": 11, "5 eV": 6.6}, "colour_CIELAB": {"L*": 75, "a*": -1, "b*": 5, "C*": 6}, "sunlight_absorbed_by_an_opaque_piece_percent": 51, "daylight_through_a_10_nm_film_percent": 26, "width_of_hyperbolic_range_eV": null, "absorption_of_a_small_sphere_in_water_um2_per_um3": {"400 to 700 nm": 15, "700 to 1350 nm": 5.9}, "mean_interband_ε2_from_800_to_2500_nm": 23}, "structure": {"cell": {"a": 5.549}, "sites": [["Fe", "4a", 0, 0, 0], ["Co", "4b", 0.5, 0.5, 0.5], ["Al", "4c", 0.25, 0.25, 0.25], ["Si", "4d", 0.75, 0.75, 0.75]], "relaxed_in": "r²SCAN", "starting_structure": "a calculated one from the Alexandria database"}, "ground_state": {"method": "r²SCAN", "program": "dft", "energy_above_hull_meV_per_atom": 20, "magnetic_order": "antiferromagnetic"}, "notes_on_the_results": {"notes": ["The free electrons' plasma energy is 3.35 eV (3.8 along c, 3.1 nearly perpendicular to the ac plane and 3.1 at 9° from a). The plasmon is given for light polarised in the direction in which the crystal conducts best. That polarisation's ε₁ first rises through zero at 1.13 eV, but with an ε₂ of 20 that is too damped to count as a plasmon. The lowest zero that is sharp, or has little loss, is the plasmon at 23.13 eV.", "Up to 8 eV, the mean ε₂ of the transitions between bands has local peaks of 31 at 0.6 eV, 12 at 5.8 eV and 19 at 7.6 eV. For light polarised in the direction in which the crystal conducts best, the ε₂ of the transitions between bands is already over 1 at 0.3 eV, the lowest energy that is looked at, so no onset is given. A clear window, in which it stays under 1 just above the plasmon, is looked for only where the plasmon lies under 5 eV.", "At 633 nm, depending on the polarisation, the reflectance runs from 46 to 50%, a contrast of 4 points.", "Between 0.5 and 5 eV, a small sphere of it in water absorbs with its most prominent peak at 3.76 eV, where its cross-section for each volume is 38 μm² per μm³ and ε is 0.71 + 7.1i for the polarisation that absorbs most. The sphere's plasmon needs ε₁ near −3.5 and a small ε₂.", "From 0.50 eV to 1.12 eV, ε₁ is negative for one polarisation and positive for another, and that is the widest of several such stretches. But to count as hyperbolic it has to be larger in size than ε₂ in both, and no such range is 0.05 eV wide. Within that stretch it comes nearest at 0.89 eV, where ε is −4.8 + 27i along c and 4.5 + 25i along a.", "The order of its spins splits polarisations that the structure makes alike, so its contrast between polarisations and any hyperbolic range may owe something to that order, and aren't given as values.", "The remaining notes are on the crystal's structure and ground state.", "In its magnetic order, a distortion strains the crystal by up to 0.7%, which is averaged out in the structure that is given."]}, "run_times": {"this_property": ["r²SCAN single point with independent-particle optics (8 atoms, 972 k-points, 486-point k-mesh for the optics, 90 bands, k·p interpolation between the k-points, spin-polarised): 1.9 min on 4 vCPUs (AMD EPYC)."]}}